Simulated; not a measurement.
{"formula": "MnNiRhAl", "space_group": "F-43m", "property": "Bader charges", "method": {"name": "r²SCAN, with Bader's analysis of the density", "program": "our DFT code", "known_error": "In our tests on over 100 crystals, our DFT code's and VASP's mean charges of an element differed by 0.01 e in the median, and by about 0.3 e at most, in perchlorates, where our DFT code's match a calculation with all the electrons."}, "notes": ["A Bader charge is not an oxidation state: in a salt it's usually smaller, and in an alloy it also counts how the atoms share the space.", "Our own script averages the atoms' charges, and gives any maximum of the density on a bond between two like atoms of a non-metal or metalloid to those atoms.", "Electrons between the atoms, as in an electride, count as an atom's unless the density has a maximum there.", "The remaining notes are on the crystal's structure and ground state.", "r²SCAN can give a metal moments that are too large, or that the real one lacks, and can choose the wrong order."], "values": {"mean_charges_e": {"Mn": 0.72, "Ni": -0.73, "Rh": -1.84, "Al": 1.85}, "mean_basin_volumes_Å3": {"Mn": 10.4, "Ni": 14.3, "Rh": 20.8, "Al": 6.1}}, "structure": {"cell": {"a": 5.912}, "sites": [["Mn", "4a", 0, 0, 0], ["Ni", "4c", 0.25, 0.25, 0.25], ["Rh", "4d", 0.75, 0.75, 0.75], ["Al", "4b", 0.5, 0.5, 0.5]], "relaxed_in": "r²SCAN", "starting_structure": "a calculated one from the Open Quantum Materials Database"}, "ground_state": {"method": "r²SCAN", "program": "our DFT code", "energy_above_hull_meV_per_atom": 51, "magnetic_order": "ferromagnetic"}, "run_times": {"this_property": ["Our DFT code, r²SCAN single point with Bader charges (4 atoms, 16×16×16 k-mesh, spin-polarised): 86 s on 4 vCPUs (Intel Xeon)."]}}